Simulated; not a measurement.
{"material": "amorphous La₆₆Hf₁₇Zr₁₇ oxide", "family": "amorphous high-κ oxides", "design": {"base": "La", "second": "Zr", "second_percent": 17, "third": "Hf", "third_percent": 17, "fourth": null, "fourth_percent": 0, "nitrogen": 0}, "nominal_atomic_percent": {"Hf": 6.37, "La": 24.72, "O": 62.55, "Zr": 6.37}, "method": "One cell of this glass, which learned potentials quenched from the melt and DFT then relaxed. One cell's values scatter about the glass's. Springs kept the hot anions from pairing. So fast a quench leaves more disorder than a real glass has, and the composition may really crystallise or unmix. VASP then calculated the cells in r²SCAN+rVV10 at one k-point, without spin. A cell counts as relaxed if no force is over 0.15 eV/Å. A learned potential proposes how the ions follow a strain or a field, and directions in which it slides are pinned. That can leave one cell's modulus a fifth too high. The moduli are Voigt's averages, an upper bound. Neighbours are counted within 1.32 times the cation's usual distance to its three nearest anions, and their means are over the cations. The mean bond length averages each kind of bond's median. The formation energy is from the elements' crystals and molecules, whose runs had their own cutoff and k-meshes, with no correction. The electrons' responses are plain r²SCAN's. The spectrum is of independent electrons on a finer mesh, with the empty bands raised by HSE06's shift. Tauc's line is fitted where α is 30,000 to 200,000 per cm, and no gap is given where it ends well below the cells' lowest transitions. The index is at 633 nm, from ε∞ in a finite field, with that spectrum's dispersion.", "check_against_measurements": {"summary": "Against measurements on dense films and bulk glasses of oxides and oxynitrides, this method's mean error, and its root-mean-square error in a change, were: density 1% low and 5% (45 cases); Young's modulus 18% low and 21% (29 cases); index 1% high and 3% (34 cases); dielectric constant κ 3% low and 37% (76 cases); Tauc gap 13% low and 23% (31 cases, and 1 with no value). Over amorphous materials of all sorts, they were 1% high and 2% for 50 bond lengths, and 1% high and 13% for 53 coordination numbers. No formation energy or thermal conductivity was compared.", "properties": {"density": {"bar": "met", "least_change_taken_as_resolved": "12%"}, "Young's modulus": {"bar": "missed, with an error in a change of 21% (23% among films), against a bar of 11% and 64% for predicting no change", "least_change_taken_as_resolved": "26%"}, "refractive index": {"bar": "missed, with an error in a change of 4.1% among films, against a bar of 3.5% and 19% for predicting no change", "least_change_taken_as_resolved": "7%"}, "dielectric constant κ": {"bar": "missed, with an error in a change of 37% (45% among films), against a bar of 15% and 90% for predicting no change", "least_change_taken_as_resolved": "57%"}, "Tauc gap": {"bar": "missed, with an error in a change of 23%, against a bar of 9% and 39% for predicting no change", "least_change_taken_as_resolved": "26%"}, "mean bond length": {"bar": "missed, with an error in a change of 2.7% among films, against a bar of 2% and 22% for predicting no change", "least_change_taken_as_resolved": "4%"}, "mean coordination number": {"bar": "missed, with an error in a change of 13% (15% among films), against a bar of 10% and 69% for predicting no change", "least_change_taken_as_resolved": "17%"}}}, "known_limit": "In the comparison with measurements, five of nine films with much La or Zr had a calculated κ of 1.6 to 1.8 times the measured one, though two of LaLuO₃ had a third too little. So a rise in κ that comes from adding either may not be real.", "atoms_in_the_cell": {"Hf": 7, "La": 24, "O": 62, "Zr": 6}, "density_g_per_cm3": 6.722, "youngs_modulus_gpa": 96.266, "mean_coordination": 6.514, "mean_bond_length_angstrom": 2.346, "formation_energy_ev_per_atom": -3.741, "bulk_modulus_gpa": 96.98, "shear_modulus_gpa": 36.067, "failures": [], "structure_from_the_learned_potential": {"cubic_cell_side_angstrom": 11.498, "positions_angstrom": {"Hf": [[10.3, 7.484, 11.161], [9.517, 7.547, 2.633], [6.799, 4.225, 6.206], [7.557, 1.996, 0.22], [2.583, 10.014, 7.242], [3.29, 8.25, 2.092], [4.261, 1.301, 7.099]], "La": [[2.07, 1.845, 4.023], [7.511, 10.054, 1.13], [2.262, 9.825, 10.469], [5.644, 9.12, 4.767], [9.761, 3.568, 9.039], [0.221, 10.361, 1.91], [9.45, 4.661, 0.852], [4.35, 6.959, 7.862], [1.869, 3.864, 7.937], [9.887, 10.806, 9.74], [7.804, 0.864, 7.069], [6.268, 1.501, 3.741], [4.014, 3.809, 1.208], [9.982, 2.137, 3.519], [3.855, 5.374, 4.401], [5.899, 10.039, 8.987], [0.381, 7.325, 8.291], [10.237, 5.223, 5.565], [5.898, 4.074, 9.317], [6.085, 6.959, 11.415], [8.202, 7.658, 7.79], [0.793, 8.221, 4.938], [0.151, 0.888, 6.857], [0.636, 2.14, 0.123]], "O": [[5.82, 5.48, 1.694], [4.021, 7.682, 3.918], [1.69, 4.411, 0.192], [11.1, 3.928, 2.458], [2.415, 3.853, 3.021], [7.889, 8.726, 3.389], [9.748, 0.327, 5.482], [7.793, 3.764, 10.656], [7.606, 3.184, 7.808], [7.827, 2.969, 2.013], [2.554, 2.089, 6.349], [4.946, 4.83, 6.931], [10.462, 9.221, 3.702], [1.583, 5.788, 4.676], [2.612, 10.177, 1.343], [7.075, 11.011, 4.982], [11.047, 6.514, 1.365], [10.148, 5.672, 10.255], [2.734, 6.221, 1.841], [0.328, 11.237, 11.181], [5.092, 9.543, 2.146], [2.317, 6.005, 8.984], [3.635, 7.884, 0.069], [5.714, 0.857, 8.599], [11.418, 2.621, 5.29], [8.511, 7.006, 0.73], [4.58, 10.94, 10.905], [6.267, 0.636, 1.497], [10.901, 6.621, 3.834], [10.378, 7.479, 6.52], [6.885, 9.005, 10.744], [4.039, 0.742, 3.262], [3.11, 1.515, 0.395], [1.415, 10.693, 5.712], [7.901, 3.324, 4.716], [3.89, 2.774, 8.729], [0.413, 1.109, 2.53], [6.058, 8.318, 6.879], [2.407, 8.059, 6.704], [8.951, 0.043, 2.726], [6.246, 5.626, 4.723], [5.176, 3.496, 3.339], [0.889, 9.866, 8.407], [5.732, 2.149, 6.035], [9.91, 8.401, 9.41], [0.884, 7.706, 10.714], [9.82, 2.418, 11.465], [3.749, 9.033, 8.776], [8.09, 10.247, 8.061], [8.103, 0.213, 10.991], [8.683, 5.716, 3.033], [9.92, 9.108, 0.969], [4.299, 5.281, 10.818], [6.366, 6.499, 9.14], [2.992, 0.218, 8.636], [11.303, 4.936, 7.591], [4.309, 10.889, 6.393], [5.593, 2.429, 11.073], [1.449, 8.44, 2.778], [8.232, 5.543, 6.74], [0.537, 2.595, 9.197], [9.783, 1.169, 8.27]], "Zr": [[8.936, 10.416, 4.295], [4.283, 11.338, 1.483], [0.911, 5.468, 2.705], [6.957, 4.708, 3.109], [2.422, 6.18, 11.057], [4.143, 1.27, 10.115]]}}, "structure_relaxed_by_dft": {"cubic_cell_side_angstrom": 11.478, "positions_angstrom": {"Hf": [[10.289, 7.464, 11.14], [9.506, 7.537, 2.629], [6.773, 4.213, 6.195], [7.565, 1.981, 0.232], [2.59, 10.007, 7.221], [3.283, 8.225, 2.091], [4.26, 1.302, 7.089]], "La": [[2.068, 1.834, 4.019], [7.504, 10.033, 1.124], [2.259, 9.809, 10.444], [5.685, 9.053, 4.716], [9.741, 3.587, 8.999], [0.212, 10.353, 1.902], [9.403, 4.663, 0.857], [4.347, 6.954, 7.824], [1.875, 3.873, 7.917], [9.88, 10.775, 9.716], [7.801, 0.868, 7.055], [6.257, 1.496, 3.734], [4.011, 3.799, 1.225], [9.95, 2.133, 3.515], [3.827, 5.353, 4.442], [5.898, 10.025, 8.959], [0.387, 7.327, 8.261], [10.242, 5.194, 5.532], [5.894, 4.058, 9.316], [6.065, 6.948, 11.378], [8.203, 7.623, 7.776], [0.812, 8.205, 4.907], [0.149, 0.897, 6.849], [0.624, 2.153, 0.122]], "O": [[5.839, 5.469, 1.672], [3.961, 7.684, 3.948], [1.678, 4.416, 0.228], [11.068, 3.93, 2.462], [2.402, 3.841, 3.028], [7.877, 8.713, 3.388], [9.732, 0.341, 5.467], [7.791, 3.757, 10.647], [7.592, 3.189, 7.802], [7.799, 2.972, 2.026], [2.562, 2.11, 6.323], [4.88, 4.809, 6.888], [10.445, 9.205, 3.694], [1.551, 5.75, 4.69], [2.605, 10.151, 1.36], [7.057, 11.001, 4.968], [11.025, 6.498, 1.36], [10.117, 5.654, 10.243], [2.757, 6.199, 1.842], [0.336, 11.223, 11.163], [5.093, 9.505, 2.148], [2.327, 6.004, 8.96], [3.636, 7.859, 0.065], [5.712, 0.858, 8.58], [11.364, 2.651, 5.303], [8.489, 6.998, 0.731], [4.561, 10.918, 10.887], [6.262, 0.626, 1.498], [10.889, 6.608, 3.814], [10.375, 7.479, 6.49], [6.888, 8.982, 10.709], [4.037, 0.753, 3.25], [3.105, 1.522, 0.399], [1.404, 10.691, 5.702], [7.886, 3.327, 4.72], [3.879, 2.759, 8.716], [0.403, 1.102, 2.545], [6.072, 8.297, 6.856], [2.39, 8.047, 6.7], [8.921, 0.049, 2.727], [6.231, 5.641, 4.728], [5.159, 3.513, 3.361], [0.885, 9.876, 8.392], [5.735, 2.164, 6.034], [9.9, 8.377, 9.386], [0.886, 7.691, 10.704], [9.786, 2.399, 0.019], [3.744, 9.02, 8.747], [8.089, 10.23, 8.032], [8.095, 0.2, 10.968], [8.661, 5.72, 3.038], [9.9, 9.095, 0.948], [4.284, 5.25, 10.799], [6.356, 6.46, 9.11], [2.991, 0.214, 8.607], [11.282, 4.935, 7.579], [4.305, 10.879, 6.373], [5.592, 2.415, 11.066], [1.42, 8.386, 2.729], [8.234, 5.51, 6.732], [0.543, 2.606, 9.187], [9.774, 1.167, 8.263]], "Zr": [[8.924, 10.398, 4.301], [4.277, 11.307, 1.486], [0.912, 5.455, 2.686], [6.938, 4.71, 3.118], [2.426, 6.165, 11.034], [4.138, 1.272, 10.107]]}}, "run_times": ["melt and quench on the learned potential PET-MAD-S 1.6 (with VASP's single points, to correct its pressure), 6 runs (96 to 104 atoms): 6,926 to 13,780 s each on 4 vCPUs (AMD EPYC).", "r²SCAN+rVV10 relaxation in VASP, 6 runs (96 to 104 atoms): 772 to 5,467 s each on 16 vCPUs (AMD EPYC, Intel Xeon).", "r²SCAN response to a field in VASP, 4 runs (96 to 104 atoms): 3,864 to 5,807 s each on 16 vCPUs (AMD EPYC).", "r²SCAN+rVV10 force constants in VASP, 4 runs (96 to 104 atoms): 1,505 to 2,125 s each on 16 vCPUs (AMD EPYC).", "r²SCAN+rVV10 elastic constants in VASP, 6 runs (96 to 104 atoms): 1,849 to 4,396 s each on 16 vCPUs (AMD EPYC, Intel Xeon).", "HSE06 levels in VASP, 4 runs (96 to 104 atoms): 381 to 630 s each on 16 vCPUs (AMD EPYC, Intel Xeon).", "r²SCAN optical spectrum in VASP, 4 runs (96 to 104 atoms): 928 to 1,881 s each on 16 vCPUs (AMD EPYC, Intel Xeon)."]}